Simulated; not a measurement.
{"formula": "C22H20N6NiS4", "space_group": "P-1", "property": "electric field gradients and quadrupole couplings", "method": {"name": "r²SCAN+rVV10", "program": "our DFT code", "known_error": "In our tests on 74 crystals, 83 quadrupole couplings of various elements lay typically 10% from the measured ones, and within 25% four times in five, though small ones can be far off."}, "notes": ["The gradients are for atoms at rest. Vzz is the tensor's principal value of largest size. A coupling is the size of eQVzz/h, for the isotope's tabulated quadrupole moment Q (Stone, IAEA, INDC(NDS)-0833, 2021). A site's number counts its element's sites in the structure's order.", "The gradient at Ni is less sure than the known error says. In our repeats of gradients over 0.3 × 10²¹ V/m² that passed our other checks, our DFT code's and VASP's sizes differed by over a quarter at 17 of 48 sites of Ni and 12 of 44 of Ir, against 4% of all others.", "Our tests had no ²H, and no ¹⁴N in a molecule. Where water or a CH₃, NH₃ or NH₄ group turns, a measured coupling is an average, and can be far smaller."], "caution": "The crystal's structure or ground state is in some doubt; see the notes after the results.", "values": {"sites": {"Ni": {"Vzz_1e21_V_per_m2": -15.6, "asymmetry": 0.61, "isotope": "61Ni", "quadrupole_coupling_size_MHz": 61.1, "highest_NQR_line_MHz": 32.4}, "C1": {"Vzz_1e21_V_per_m2": 4.23, "asymmetry": 0.1}, "C2": {"Vzz_1e21_V_per_m2": -3.38, "asymmetry": 0.59}, "C3": {"Vzz_1e21_V_per_m2": 2.82, "asymmetry": 0.16}, "C4": {"Vzz_1e21_V_per_m2": -3.66, "asymmetry": 0.64}, "C5": {"Vzz_1e21_V_per_m2": 0.88, "asymmetry": 0.71}, "C6": {"Vzz_1e21_V_per_m2": 4.38, "asymmetry": 0.1}, "C7": {"Vzz_1e21_V_per_m2": 3.28, "asymmetry": 0.26}, "C8": {"Vzz_1e21_V_per_m2": -3.5, "asymmetry": 0.11}, "C9": {"Vzz_1e21_V_per_m2": 1.02, "asymmetry": 0.28}, "C10": {"Vzz_1e21_V_per_m2": 1.01, "asymmetry": 0.48}, "C11": {"Vzz_1e21_V_per_m2": -3.66, "asymmetry": 0.08}, "N1": {"Vzz_1e21_V_per_m2": -2.34, "asymmetry": 0.2, "Vzz_axis": "at 88° to its shortest bond (to C)", "isotope": "14N", "quadrupole_coupling_size_MHz": 1.16, "highest_NQR_line_MHz": 0.924}, "N2": {"Vzz_1e21_V_per_m2": -7.12, "asymmetry": 0.36, "Vzz_axis": "towards a neighbouring C", "isotope": "14N", "quadrupole_coupling_size_MHz": 3.52, "highest_NQR_line_MHz": 2.95}, "N3": {"Vzz_1e21_V_per_m2": -7.66, "asymmetry": 0.27, "Vzz_axis": "towards a neighbouring C", "isotope": "14N", "quadrupole_coupling_size_MHz": 3.79, "highest_NQR_line_MHz": 3.1}, "H1": {"Vzz_1e21_V_per_m2": 2.72, "asymmetry": 0.08, "isotope": "2H", "quadrupole_coupling_size_MHz": 0.188, "highest_NQR_line_MHz": 0.145}, "H2": {"Vzz_1e21_V_per_m2": 2.69, "asymmetry": 0.08, "isotope": "2H", "quadrupole_coupling_size_MHz": 0.186, "highest_NQR_line_MHz": 0.143}, "H3": {"Vzz_1e21_V_per_m2": 2.71, "asymmetry": 0.08, "isotope": "2H", "quadrupole_coupling_size_MHz": 0.187, "highest_NQR_line_MHz": 0.144}, "H4": {"Vzz_1e21_V_per_m2": 2.65, "asymmetry": 0.1, "isotope": "2H", "quadrupole_coupling_size_MHz": 0.183, "highest_NQR_line_MHz": 0.142}, "H5": {"Vzz_1e21_V_per_m2": 2.78, "asymmetry": 0.06, "isotope": "2H", "quadrupole_coupling_size_MHz": 0.192, "highest_NQR_line_MHz": 0.147}, "H6": {"Vzz_1e21_V_per_m2": 2.71, "asymmetry": 0.1, "isotope": "2H", "quadrupole_coupling_size_MHz": 0.187, "highest_NQR_line_MHz": 0.145}, "H7": {"Vzz_1e21_V_per_m2": 2.69, "asymmetry": 0.07, "isotope": "2H", "quadrupole_coupling_size_MHz": 0.186, "highest_NQR_line_MHz": 0.143}, "H8": {"Vzz_1e21_V_per_m2": 2.72, "asymmetry": 0.03, "isotope": "2H", "quadrupole_coupling_size_MHz": 0.188, "highest_NQR_line_MHz": 0.143}, "H9": {"Vzz_1e21_V_per_m2": 2.77, "asymmetry": 0.04, "isotope": "2H", "quadrupole_coupling_size_MHz": 0.191, "highest_NQR_line_MHz": 0.145}, "H10": {"Vzz_1e21_V_per_m2": 2.76, "asymmetry": 0.04, "isotope": "2H", "quadrupole_coupling_size_MHz": 0.191, "highest_NQR_line_MHz": 0.145}, "S1": {"Vzz_1e21_V_per_m2": 18.5, "asymmetry": 0.25, "isotope": "33S", "quadrupole_coupling_size_MHz": 31.1, "highest_NQR_line_MHz": 15.7}, "S2": {"Vzz_1e21_V_per_m2": 19.0, "asymmetry": 0.26, "isotope": "33S", "quadrupole_coupling_size_MHz": 31.8, "highest_NQR_line_MHz": 16.1}}}, "structure": {"cell": {"a": 8.285, "b": 8.194, "c": 9.874, "alpha": 89.68, "beta": 66.86, "gamma": 75.29}, "sites": [["Ni", "1a", 0, 0, 0], ["C", "2i", 0.0688, 0.6288, 0.6779], ["C", "2i", 0.0549, 0.213, 0.487], ["C", "2i", 0.1773, 0.0802, 0.5113], ["C", "2i", 0.176, 0.1114, 0.2359], ["C", "2i", 0.2488, 0.6387, 0.9587], ["C", "2i", 0.3041, 0.9585, 0.3947], ["C", "2i", 0.3004, 0.9768, 0.255], ["C", "2i", 0.3087, 0.4651, 0.9717], ["C", "2i", 0.3598, 0.7189, 0.8542], ["C", "2i", 0.4383, 0.8129, 0.4172], ["C", "2i", 0.4629, 0.3699, 0.2441], ["N", "2i", 0.0559, 0.2267, 0.3508], ["N", "2i", 0.3171, 0.4441, 0.3265], ["N", "2i", 0.3563, 0.3216, 0.9828], ["H", "2i", -0.0119, 0.5581, 0.7583], ["H", "2i", 0.0459, 0.6892, 0.4267], ["H", "2i", 0.1498, 0.6771, 0.7237], ["H", "2i", 0.1561, 0.5488, 0.5746], ["H", "2i", 0.1728, 0.0718, 0.6222], ["H", "2i", 0.1696, 0.133, 0.1298], ["H", "2i", 0.3966, 0.8877, 0.1599], ["H", "2i", 0.396, 0.6966, 0.4174], ["H", "2i", 0.4492, 0.834, 0.5218], ["H", "2i", 0.4282, 0.2091, 0.6749], ["S", "2i", 0.0287, 0.7499, 0.0745], ["S", "2i", 0.2801, 0.933, 0.8415]], "relaxed_in": "r²SCAN+rVV10", "starting_structure": "a measured one from the Crystallography Open Database"}, "ground_state": {"method": "r²SCAN+rVV10", "program": "our DFT code", "energy_above_hull_meV_per_atom": 255, "magnetic_order": "none"}, "notes_on_the_results": {"notes": ["By Löwdin's projections, N1's p orbital along the axis of Vzz holds 1.37 electrons, and the two across it 1.21 each on average; N2's p orbital along the axis of Vzz holds 1.49 electrons, and the two across it 1.14 each on average; N3's p orbital along the axis of Vzz holds 1.48 electrons, and the two across it 1.12 each on average. These counts move charge from anions to cations, so they compare only between sites with like neighbours, and to about 0.03 electron. In our tests such counts followed large changes of a gradient, but not always those of about 10%.", "The remaining notes are on the crystal's structure and ground state.", "Its volume ends 7% smaller and its cell's b ends 7% shorter than in the measured structure from which it began. The calculation leaves out thermal and zero-point expansion.", "In our tests on crystals of molecules, so narrow a gap in r²SCAN+rVV10 was typically 40 to 50% narrower than HSE06's."]}, "run_times": {"this_property": ["Our DFT code, r²SCAN+rVV10 single point with electric field gradients (53 atoms, 80 k-points): 33 s on 16 vCPUs (Intel Xeon).", "Our DFT code, r²SCAN+rVV10 single point (53 atoms, 80 k-points): 73 s on 16 vCPUs (Intel Xeon).", "Together these used 28 vCPU-minutes."]}}